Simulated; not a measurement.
{"formula": "Sr2RhRuO6", "space_group": "C2/m", "property": "altermagnetism and spin splitting", "method": {"name": "r²SCAN", "program": "dft", "known_error": "Its classing of a given order agreed with a second analysis for all 137 antiferromagnets in our tests, so it is as sure as the calculated order and structure."}, "notes": ["These values belong to the calculated collinear order, which may well not be the real one, and another order would have others.", "The remaining notes are on the crystal's structure and ground state.", "r²SCAN can choose the wrong magnetic order, or give one to a crystal that really has none."], "caution": "The crystal's structure or ground state is in some doubt; see the notes after the results.", "structure": {"cell": {"a": 9.692, "b": 5.562, "c": 10.359, "beta": 113.97}, "sites": [["Sr", "4i", 0.1285, 0, 0.3722], ["Sr", "4i", 0.2752, 0, 0.8566], ["Rh", "4i", 0.4286, 0, 0.2285], ["Ru", "2a", 0, 0, 0], ["Ru", "2d", 0, 0.5, 0.5], ["O", "4i", 0.2202, 0, 0.0688], ["O", "4i", 0.3667, 0, 0.6009], ["O", "8j", 0.0131, 0.2415, 0.1422], ["O", "8j", 0.1184, 0.2645, 0.6459]], "relaxed_in": "r²SCAN", "starting_structure": "a calculated one from the Alexandria database"}, "values": {"is_altermagnet": false, "largest_spin_moment_within_a_sphere_μB": 1.46}, "ground_state": {"method": "r²SCAN", "program": "dft", "energy_above_hull_meV_per_atom": 0, "magnetic_order": "antiferromagnetic"}, "notes_on_the_results": {"notes": ["In the calculated order, spins are parallel out to 5.56 Å, and opposed in all of the Ru1–Ru1 pairs at 5.59 Å and in all of the Ru2–Ru2 pairs at 5.59 Å. An element's sites are numbered as they come in the structure. The real crystal's pattern can be another.", "It isn't an altermagnet, since a translation takes one spin's atoms to the other's, which makes the two spins' bands the same at every k-point. None of the orders that were searched is one.", "The remaining notes are on the crystal's structure and ground state.", "The crystal's relaxation began in space group R-3m with 20 atoms in the primitive cell, and didn't keep that symmetry.", "Against the structure on which the magnetic orders were first compared, the lowest one's relaxation strains the crystal by up to 5.3% and shifts atoms by up to 0.60 Å.", "Without a U, the gap in r²SCAN of a compound with moments on an open d shell can be several times too narrow.", "The ground state leaves out spin–orbit coupling, which is strong on Ru, and can change or remove the moments, and with them the order and any gap."]}}